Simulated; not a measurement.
{"series": "Ru(Me-amd)2* + O* → Ru(Me-amd)* + CH3NC(CH3)(O)NCH3* (Me-amd is N,N'-dimethylacetamidinate, C4H9N2), on the clean faces of conductors", "what_changes": "the face", "about": "These values are gathered from the members' own records, and the series may have further members that aren't given here. A pair of members is compared in the methods that have both. The methods disagree on it if two put it in opposite orders, each by more than any stated margin, and it's otherwise too close to tell if one is within that margin. Signs are counted likewise. A percentage is null where the mean size is within the margin. Agreement between methods doesn't show that they're right.", "quantities": [{"quantity": "the reaction's energy, in eV", "methods_and_checks": ["Plane-wave PAW DFT. rev-vdW-DF2 made the structures and vibrations, from starts that learned potentials proposed, and r²SCAN+rVV10, optB88-vdW and RPBE are single points on those structures. optB88-vdW is close kin to rev-vdW-DF2, so their agreement shows little, and RPBE has no dispersion, so it binds large fragments too weakly. A star marks what is adsorbed. Each fragment is alone in its cell on a clean face, where a film that grows is crowded and rough. Energies are electronic, with no zero-point energy unless they say so. Against 9 binding energies of H, O and small molecules on Ru, Rh and Ir, derived from measurements, the mean absolute error was 0.33 eV (29% of the mean size) in rev-vdW-DF2, 0.49 (43%) in r²SCAN+rVV10, 0.33 (29%) in optB88-vdW and 0.29 (25%) in RPBE. In rev-vdW-DF2, all of them were too strong. RPBE's error is mostly that of NH₃ and two alkanes, which it binds too weakly or not at all. In rev-vdW-DF2, 7 differences between them of over 0.2 eV (0.61 on average) were 25% off, and 100% had the right sign. So rev-vdW-DF2 missed our pass mark (0.2 eV and 25%, with differences under 50% off and 85% right in sign). Trends between faces are barely tested. No measured case had a halogen, a precursor or a large ligand, or was on Mo or a compound. In all 26 whole reactions that were checked against tabulated enthalpies (of metal halides, carbonyls and RuO₄), all four methods put the way from the gaseous precursor to the film too far uphill, by a mean 1.6 to 1.9 eV a molecule (47% to 57% of the mean size). Their spread doesn't show this error, and how it's shared among the steps is unknown."], "members": [{"member": "Ru(0001)", "rev-vdW-DF2": 1.39, "r²SCAN+rVV10": 1.35, "optB88-vdW": 1.33, "RPBE": 0.88}, {"member": "Ru(10-11)", "rev-vdW-DF2": 1.27, "r²SCAN+rVV10": 1.21, "optB88-vdW": 1.22, "RPBE": 1.13}, {"member": "Ru(10-15)", "rev-vdW-DF2": 0.98, "r²SCAN+rVV10": 0.79, "optB88-vdW": 1.02, "RPBE": 1.4}], "agreement": {"margin": 0.05, "all methods but RPBE": {"on_each_member's_sign": {"agree": 3, "disagree": 0}, "on_each_pair's_order": {"agree": 3, "disagree": 0}}, "all methods": {"on_each_member's_sign": {"agree": 3, "disagree": 0}, "on_each_pair's_order": {"agree": 0, "disagree": 3}}, "r²SCAN+rVV10 against rev-vdW-DF2": {"on_each_member's_sign": {"agree": 3, "disagree": 0}, "on_each_pair's_order": {"agree": 3, "disagree": 0}, "mean_difference": -0.0967, "mean_absolute_difference_as_percent_of_the_mean_size": 8.0, "mean_absolute_difference_in_changes_between_members_as_percent_of_their_mean_size": 36.6}, "optB88-vdW against rev-vdW-DF2": {"on_each_member's_sign": {"agree": 3, "disagree": 0}, "on_each_pair's_order": {"agree": 3, "disagree": 0}, "mean_difference": -0.0233, "mean_absolute_difference_as_percent_of_the_mean_size": 4.1, "mean_absolute_difference_in_changes_between_members_as_percent_of_their_mean_size": 24.4}, "RPBE against rev-vdW-DF2": {"on_each_member's_sign": {"agree": 3, "disagree": 0}, "on_each_pair's_order": {"agree": 0, "disagree": 3}, "mean_difference": -0.0767, "mean_absolute_difference_as_percent_of_the_mean_size": 29.4, "mean_absolute_difference_in_changes_between_members_as_percent_of_their_mean_size": 226.8}}}, {"quantity": "the barrier, as the rise from the reactants to the highest of them, the top and the products, in eV", "methods_and_checks": ["Plane-wave PAW DFT. rev-vdW-DF2 made the structures and vibrations, from starts that learned potentials proposed, and r²SCAN+rVV10, optB88-vdW and RPBE are single points on those structures. optB88-vdW is close kin to rev-vdW-DF2, so their agreement shows little, and RPBE has no dispersion, so it binds large fragments too weakly. A star marks what is adsorbed. Each fragment is alone in its cell on a clean face, where a film that grows is crowded and rough. Energies are electronic, with no zero-point energy unless they say so. Against 15 barriers of small molecules on Ru, Rh, Ir and NiAl, derived from measurements (three are those of functionals that match molecular beams, one of them RPBE), the mean absolute error was 0.41 eV (46% of the mean size) in rev-vdW-DF2, 0.50 (55%) in r²SCAN+rVV10, 0.35 (39%) in optB88-vdW and 0.16 (18%) in RPBE. On average rev-vdW-DF2 put the 7 from the gas 0.56 eV (77%) too low, the 5 splittings on the surface 0.29 eV (31%) too low and the 3 recombinations 0.28 eV (22%) too high. In rev-vdW-DF2, 29 differences between them of over 0.2 eV (0.87 on average) were 58% off, and 86% had the right sign. So rev-vdW-DF2 missed our pass mark (0.2 eV and 25%, with differences under 50% off and 85% right in sign). RPBE met it. Trends between faces are barely tested. No measured case had a halogen, a precursor or a large ligand, or was on Mo or a silicide. In all 26 whole reactions that were checked against tabulated enthalpies (of metal halides, carbonyls and RuO₄), all four methods put the way from the gaseous precursor to the film too far uphill, by a mean 1.6 to 1.9 eV a molecule (47% to 57% of the mean size). Their spread doesn't show this error, and how it's shared among the steps is unknown."], "members": [{"member": "Ru(0001)", "rev-vdW-DF2": 2.33, "r²SCAN+rVV10": 2.4, "optB88-vdW": 2.24, "RPBE": 1.84}, {"member": "Ru(10-15)", "rev-vdW-DF2": 2.1, "r²SCAN+rVV10": 1.99, "optB88-vdW": 2.12, "RPBE": 2.2}], "agreement": {"margin": 0.05, "all methods but RPBE": {"on_each_member's_sign": {"agree": 2, "disagree": 0}, "on_each_pair's_order": {"agree": 1, "disagree": 0}}, "all methods": {"on_each_member's_sign": {"agree": 2, "disagree": 0}, "on_each_pair's_order": {"agree": 0, "disagree": 1}}, "r²SCAN+rVV10 against rev-vdW-DF2": {"on_each_member's_sign": {"agree": 2, "disagree": 0}, "on_each_pair's_order": {"agree": 1, "disagree": 0}, "mean_difference": -0.02, "mean_absolute_difference_as_percent_of_the_mean_size": 4.1, "mean_absolute_difference_in_changes_between_members_as_percent_of_their_mean_size": 78.3}, "optB88-vdW against rev-vdW-DF2": {"on_each_member's_sign": {"agree": 2, "disagree": 0}, "on_each_pair's_order": {"agree": 1, "disagree": 0}, "mean_difference": -0.035, "mean_absolute_difference_as_percent_of_the_mean_size": 2.5, "mean_absolute_difference_in_changes_between_members_as_percent_of_their_mean_size": 47.8}, "RPBE against rev-vdW-DF2": {"on_each_member's_sign": {"agree": 2, "disagree": 0}, "on_each_pair's_order": {"agree": 0, "disagree": 1}, "mean_difference": -0.195, "mean_absolute_difference_as_percent_of_the_mean_size": 13.3, "mean_absolute_difference_in_changes_between_members_as_percent_of_their_mean_size": 256.5}}}]}